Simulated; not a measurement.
{"case": "Ga in place of Si at the interface of ZrSi(001) on Si(111)", "method": "The results below are calculated by density functional theory, and not measured. Each follows the name of its functional. The learned potential PET-MAD relaxed 230 starting structures. From its lowest and displacements of the best, r²SCAN in our DFT code (PAW, 500 eV, Gaussian smearing of 0.1 eV) relaxed 20 to 0.02 eV/Å on a shifted 3×3 k-mesh, and gave the listed sites' values on 6×6. The slab has a dipole correction. Its two ends are held, at the distance that PET-MAD's relaxation or else the clean cell gave, unless r²SCAN's stress across it was over 0.3 GPa and so reset that. HSE06, also in our DFT code, ran on the whole cell at r²SCAN's structures. Its value is its difference from r²SCAN on 4×4, added to r²SCAN's. Taking that on 3×3 instead moves the energies and shifts that are given by up to 0.01 eV. Band edges are the bulk crystal's in the same functional, placed in the cell by the potential at its atoms. For the lower density, only each region's lowest site, and any undistorted rival of a distorted one, were relaxed again by r²SCAN in a wider cell, with spin where they had it and values on 3×3. The meshes leave a change of under about 0.03 eV between the densities unresolved. A site has spin only where a moment is given. Nothing has spin–orbit coupling.", "check_against_measurements": "This method failed its check against measurements: r²SCAN missed 14 segregation and partition energies at silicides and germanides by 0.46 eV (root mean square), against 0.28 eV for guessing zero, though nearly all of those rest on one study each and about half weren't at equilibrium. Its shifts at the lowest site missed 22 measured changes in the effective barrier, mostly at unknown densities of dopant, by 0.26 eV, against 0.29 eV for guessing no change, and had the right sign for only 11 of the 15 that were 0.1 eV or more. No measurement tested the segregation energy from the semiconductor's interior, which site is lowest, the barriers themselves, or any value in HSE06 or at the lower density.", "numerical_checks": "In 24 cases at contacts, r²SCAN single points in VASP came within 0.08 eV of our DFT code's for one segregation energy each and any shift, and a finer k-mesh moved those by up to 0.04 eV. A longer search found no lower site for that energy but for a form of Se in Si that only a dense sheet can take. A slab thinner by a fifth moved four dopants' energies at one contact by up to 0.07 eV from the semiconductor's interior and 0.13 eV from the metal's.", "limits": "This is one ordered interface at 0 K, with one dopant atom in each cell. It has no steps, dislocations, vacancies, clusters or second phases, which can dominate a real sample, and nothing tests whether so much of the dopant would dissolve.", "interface": "Calculated figures here are r²SCAN's, unless another method is named. ZrSi (FeB type, space group Pnma, with a = 7.01, b = 3.79 and c = 5.32 Å before straining) is laid with its (001) face on Si(111), and its [0 1 0] direction along the semiconductor's [1 0 −1]. The semiconductor has r²SCAN's own lattice, and the contact is strained to fit it, by +1.5% along that direction and −4.8% across it. That leaves it under a mean compression of 3.9 GPa, which a relaxed film lacks. That stress raises a dopant's energy inside the contact by about 0.12 eV for each 5 Å³ that it adds, and does the opposite for one that shrinks the crystal. This orientation was picked because it fits a small cell, and needn't be the one in which a real film grows. The Si ends in a plane of 4 Si. The next plane has 2 Zr and 2 Si, and the one over it 2 Zr and 2 Si. The bonds from the semiconductor to the contact, up to 1.2 times the sum of the covalent radii, are 10 Si–Zr of 2.77 to 2.98 Å and 2 Si–Si of 2.37 Å. The slab has 29 Å of the semiconductor under 15 Å of the contact. The contact's far face is held on the strained crystal's sites, and is bare. Hydrogen closes every bond of the semiconductor's far face. The learned potential PET-MAD searched over where each crystal ends and how the two lie, with single atoms of Zr and Si added or removed, and r²SCAN relaxed 3 of its lowest structures. The lowest of those was taken. Short anneals with that potential then found no lower arrangement of the same atoms. The search may have missed a lower structure, and kept only abrupt ones, so any mixing or further reaction of the two crystals is left out. The structure wasn't compared with a measured one.", "definitions": "The segregation energy is that of the cell with Ga on the lowest site found at the interface, less that with it on the lowest found in one side's interior, both in place of Si. It is negative where the dopant prefers the interface, which reaches from about 4.4 Å under the boundary to 4.2 Å over it. The boundary is the height at which Si, below, meets ZrSi. The energies in sites count from that lowest site at the interface. Every cell is neutral and has one dopant, so in an interior too the dopants form a sheet. Its carriers can pass to the other side, 1 to 2 nm away, so that reference isn't a bulk crystal's at a set Fermi level. The shift is the doped cell's barrier for electrons less the clean cell's, from the electrostatic potential at the deep atoms of each side, so that it includes any band bending in the first 1 to 2 nm. The barrier for holes changes by as much the other way. A barrier lies between the Fermi level and a band edge of bulk Si, and is negative where the Fermi level is in that band. Ga was also tried in place of Zr or as an interstitial, with DFT only where the potential put that near the lowest. Sites that replace different atoms are compared at the chemical potentials that the crystals Si and ZrSi set.", "warnings": ["Some of these results are doubtful; see the notes after them."], "dopant_density_in_1e14_per_cm2": 1.95, "segregation_energy_eV": {"from the interior of Si": {"r2SCAN": -0.89, "HSE06": -1.08}, "from the interior of ZrSi": {"r2SCAN": -0.64, "HSE06": -0.7}}, "electron_barrier_shift_eV": {"r2SCAN": 0.41, "HSE06": 0.47}, "lowest_site_at_the_interface": {"relaxed_in": "r2SCAN", "place": "the second atomic layer of Si", "sort": "in place of Si", "height_over_the_boundary_A": -1.9, "neighbours": "4 Si at 2.37 to 2.49 Å and 1 Zr at 2.76 Å", "replaces_atom": 71}, "partition_energy_eV": {"inside ZrSi less inside Si": {"r2SCAN": -0.25, "HSE06": -0.38}}, "barriers_eV": {"r2SCAN": {"clean": {"for electrons": 0.17, "for holes": 0.61}, "doped": {"for electrons": 0.58, "for holes": 0.2}}, "HSE06": {"clean": {"for electrons": 0.29, "for holes": 0.86}, "doped": {"for electrons": 0.76, "for holes": 0.39}}}, "at_a_lower_density_in_r2SCAN": {"dopant_density_in_1e14_per_cm2": 0.49, "segregation_energy_eV": {"from the interior of Si": -0.83, "from the interior of ZrSi": -0.73}, "electron_barrier_shift_eV": 0.1, "neighbours_at_the_interface": "4 Si at 2.36 to 2.50 Å and 1 Zr at 2.76 Å"}, "sites": [{"relaxed_in": "r2SCAN", "place": "the interior of Si", "sort": "in place of Si", "height_over_the_boundary_A": -14.4, "neighbours": "4 Si at 2.37 to 2.39 Å", "replaces_atom": 36, "counts_as_the_interface": false, "energy_eV": {"r2SCAN": 0.89, "HSE06": 1.08}, "raises_the_upper_ends_levels_against_the_lowers_by_eV": {"r2SCAN": -0.69}}, {"relaxed_in": "r2SCAN", "place": "the sixth atomic layer of Si", "sort": "in place of Si", "height_over_the_boundary_A": -8.1, "neighbours": "4 Si at 2.35 to 2.39 Å", "replaces_atom": 49, "counts_as_the_interface": false, "energy_eV": {"r2SCAN": 0.83}, "raises_the_upper_ends_levels_against_the_lowers_by_eV": {"r2SCAN": -0.62}}, {"relaxed_in": "r2SCAN", "place": "the third atomic layer of Si", "sort": "in place of Si", "height_over_the_boundary_A": -4.2, "neighbours": "4 Si at 2.35 to 2.41 Å", "replaces_atom": 70, "counts_as_the_interface": true, "energy_eV": {"r2SCAN": 0.46, "HSE06": 0.54}, "electron_barrier_shift_eV": {"r2SCAN": 0.57, "HSE06": 0.76}}, {"relaxed_in": "r2SCAN", "place": "the second atomic layer of Si", "sort": "in place of Si", "height_over_the_boundary_A": -1.9, "neighbours": "4 Si at 2.37 to 2.49 Å and 1 Zr at 2.76 Å", "replaces_atom": 71, "counts_as_the_interface": true, "energy_eV": {"r2SCAN": 0.0, "HSE06": 0.0}, "electron_barrier_shift_eV": {"r2SCAN": 0.41, "HSE06": 0.47}}, {"relaxed_in": "r2SCAN", "place": "the first atomic layer of Si", "sort": "in place of Si", "height_over_the_boundary_A": -1.2, "neighbours": "4 Si at 2.39 to 2.43 Å and 2 Zr at 3.02 Å", "replaces_atom": 72, "counts_as_the_interface": true, "energy_eV": {"r2SCAN": 0.17}, "electron_barrier_shift_eV": {"r2SCAN": 0.33}}, {"relaxed_in": "r2SCAN", "place": "the first atomic layer of Si", "sort": "in place of Si", "height_over_the_boundary_A": -0.7, "neighbours": "3 Si at 2.41 to 2.51 Å and 2 Zr at 2.97 to 2.98 Å", "replaces_atom": 76, "counts_as_the_interface": true, "energy_eV": {"r2SCAN": 0.45}, "electron_barrier_shift_eV": {"r2SCAN": 0.29}}, {"relaxed_in": "r2SCAN", "place": "the interior of ZrSi", "sort": "in place of Si", "height_over_the_boundary_A": 10.2, "neighbours": "2 Si at 2.50 Å and 7 Zr at 2.74 to 2.91 Å", "replaces_atom": 110, "counts_as_the_interface": false, "energy_eV": {"r2SCAN": 0.64, "HSE06": 0.7}}], "change_in_an_electrons_potential_energy": {"about": "In r²SCAN, with the dopant on that lowest site: the median over the other atoms in slices of 4 Å, against the deep atoms of Si.", "height_over_the_boundary_A": [-30, -27, -23, -18, -14, -10, -5, -1, 2, 6, 10, 14], "eV": [0.0, 0.0, 0.0, 0.0, 0.0, 0.0, 0.01, -0.06, -0.33, -0.39, -0.41, -0.41]}, "structures": {"about": "Cartesian positions in Å, both relaxed in r²SCAN. The doped one has the lowest site at the interface, and began from PET-MAD's relaxed structure. Atoms count from 1.", "cell": [[7.6993, 0.0, 0.0], [-3.8496, 6.6678, 0.0], [0.0, 0.0, 60.1854]], "boundary_z": 38.07, "held_atoms": [1, 2, 8, 9, 15, 16, 22, 23, 29, 30, 31, 32, 112, 113, 115, 118, 126, 127, 129, 132], "clean": ["Si -1.916 3.331 7.995", "Si 0.009 4.442 8.755", "Si 0.009 4.442 11.110", "Si 1.934 5.553 11.897", "Si 1.934 5.553 14.253", "Si -3.841 6.664 15.040", "Si -3.841 6.664 17.397", "Si -3.841 6.665 7.995", "Si 1.933 1.108 8.755", "Si 1.934 1.108 11.110", "Si 3.859 2.219 11.897", "Si 3.859 2.219 14.254", "Si -1.916 3.331 15.040", "Si -1.916 3.331 17.398", "Si 1.933 3.331 7.995", "Si 3.858 4.442 8.755", "Si 3.859 4.442 11.110", "Si -1.916 5.553 11.896", "Si -1.916 5.553 14.253", "Si 0.009 6.664 15.040", "Si 0.009 6.664 17.397", "Si 0.009 6.665 7.995", "Si 5.783 1.108 8.755", "Si 5.784 1.108 11.110", "Si 0.009 2.219 11.897", "Si 0.009 2.219 14.254", "Si 1.933 3.331 15.040", "Si 1.934 3.331 17.398", "H -1.916 3.331 6.500", "H -3.841 6.665 6.500", "H 1.933 3.331 6.500", "H 0.009 6.665 6.500", "Si 1.933 1.108 18.183", "Si 1.933 1.108 20.540", "Si 3.858 2.219 21.327", "Si 3.858 2.218 23.684", "Si -1.917 3.331 24.468", "Si -1.916 3.331 26.824", "Si 0.008 4.439 27.613", "Si 0.009 4.434 29.971", "Si 1.933 5.557 30.737", "Si 0.008 4.442 18.184", "Si 0.009 4.442 20.542", "Si 1.933 5.554 21.328", "Si 1.933 5.554 23.686", "Si -3.842 6.665 24.474", "Si -3.841 6.664 26.833", "Si 1.933 1.112 27.616", "Si 1.934 1.115 29.973", "Si 3.858 2.215 30.778", "Si 5.783 1.108 18.183", "Si 5.783 1.108 20.540", "Si 0.008 2.219 21.327", "Si 0.008 2.218 23.684", "Si 1.933 3.331 24.468", "Si 1.934 3.331 26.824", "Si 3.858 4.439 27.613", "Si 3.858 4.434 29.971", "Si -1.916 5.557 30.737", "Si 3.858 4.442 18.184", "Si 3.858 4.442 20.542", "Si -1.917 5.554 21.328", "Si -1.916 5.554 23.686", "Si 0.008 6.665 24.474", "Si 0.009 6.664 26.833", "Si 5.783 1.112 27.616", "Si 5.783 1.115 29.973", "Si 0.008 2.215 30.778", "Si 1.934 5.545 33.088", "Si -3.841 6.654 33.871", "Si 3.858 6.484 36.221", "Si 1.932 1.087 36.908", "Si 3.859 2.236 33.144", "Si -1.916 3.351 33.924", "Si -1.914 3.392 36.276", "Si 0.010 4.307 37.333", "Si -1.916 5.545 33.088", "Si 0.008 6.654 33.871", "Si 0.009 6.484 36.221", "Si 5.782 1.087 36.908", "Si 0.009 2.235 33.144", "Si 1.933 3.351 33.924", "Si 1.936 3.392 36.276", "Si 3.860 4.307 37.333", "Zr 3.857 0.123 38.974", "Zr 1.938 1.122 41.672", "Zr 1.938 4.484 42.959", "Zr 3.860 3.481 40.190", "Si 0.013 5.900 41.677", "Si 1.934 2.015 39.091", "Si 1.937 5.357 40.244", "Si 3.862 2.602 42.882", "Zr 3.863 0.120 44.320", "Si 1.939 2.023 44.358", "Zr 0.008 0.124 38.974", "Zr 5.788 1.122 41.672", "Zr -1.911 4.484 42.959", "Zr 0.011 3.480 40.190", "Si 3.863 5.900 41.677", "Si 5.784 2.015 39.091", "Si -1.913 5.357 40.244", "Si 0.012 2.602 42.882", "Zr 0.014 0.120 44.320", "Si 5.789 2.023 44.358", "Zr 1.936 1.159 47.001", "Zr 1.937 4.498 48.326", "Zr 3.864 3.459 45.633", "Si 0.011 5.931 47.038", "Si 1.940 5.353 45.606", "Si 3.861 2.598 48.275", "Zr 3.861 0.128 49.691", "Zr 1.938 1.181 52.355", "Zr 1.938 4.515 53.685", "Zr 3.864 3.480 50.981", "Si 0.013 5.950 52.400", "Si 1.939 2.020 49.721", "Si 1.937 5.366 50.977", "Si 3.863 2.616 53.641", "Zr 5.785 1.159 47.001", "Zr -1.913 4.498 48.326", "Zr 0.015 3.459 45.633", "Si 3.861 5.931 47.038", "Si -1.910 5.352 45.606", "Si 0.011 2.598 48.275", "Zr 0.012 0.128 49.691", "Zr 5.788 1.181 52.355", "Zr -1.912 4.515 53.685", "Zr 0.015 3.480 50.981", "Si 3.863 5.950 52.400", "Si 5.789 2.020 49.721", "Si -1.913 5.366 50.977", "Si 0.013 2.616 53.641"], "doped": ["Si -1.916 3.331 7.961", "Si 0.009 4.442 8.720", "Si 0.010 4.439 11.076", "Si 1.934 5.550 11.864", "Si 1.935 5.547 14.221", "Si -3.840 6.659 15.008", "Si -3.839 6.656 17.366", "Si -3.841 6.665 7.961", "Si 1.933 1.108 8.721", "Si 1.934 1.105 11.077", "Si 3.859 2.216 11.864", "Si 3.860 2.214 14.222", "Si -1.915 3.325 15.009", "Si -1.915 3.323 17.367", "Si 1.933 3.331 7.961", "Si 3.858 4.442 8.720", "Si 3.859 4.439 11.076", "Si -1.915 5.550 11.864", "Si -1.915 5.547 14.221", "Si 0.010 6.659 15.008", "Si 0.010 6.656 17.367", "Si 0.009 6.665 7.961", "Si 5.783 1.108 8.721", "Si 5.784 1.105 11.077", "Si 0.009 2.216 11.864", "Si 0.010 2.214 14.222", "Si 1.934 3.325 15.009", "Si 1.935 3.323 17.367", "H -1.916 3.331 6.466", "H -3.841 6.665 6.466", "H 1.933 3.331 6.466", "H 0.009 6.665 6.466", "Si 1.934 1.100 18.153", "Si 1.935 1.097 20.510", "Si 3.860 2.208 21.295", "Si 3.860 2.205 23.652", "Si -1.917 3.317 24.439", "Si -1.917 3.314 26.795", "Si 0.010 4.421 27.574", "Si 0.011 4.412 29.925", "Si 1.924 5.535 30.705", "Si 0.010 4.434 18.155", "Si 0.010 4.432 20.515", "Si 1.935 5.544 21.301", "Si 1.935 5.542 23.660", "Si -3.840 6.651 24.452", "Si -3.840 6.649 26.813", "Si 1.935 1.098 27.596", "Si 1.935 1.099 29.956", "Si 3.860 2.197 30.764", "Si 5.785 1.100 18.153", "Si 5.785 1.097 20.510", "Si 0.010 2.208 21.299", "Si 0.010 2.205 23.658", "Si 1.937 3.317 24.439", "Si 1.938 3.314 26.795", "Si 3.860 4.422 27.592", "Si 3.860 4.417 29.954", "Si -1.904 5.534 30.705", "Si 3.860 4.434 18.154", "Si 3.860 4.432 20.513", "Si -1.915 5.544 21.301", "Si -1.915 5.542 23.660", "Si 0.010 6.653 24.448", "Si 0.010 6.651 26.808", "Si 5.784 1.098 27.596", "Si 5.786 1.099 29.956", "Si 0.010 2.206 30.760", "Si 1.936 5.526 33.054", "Si -3.838 6.627 33.815", "Ga 3.857 6.421 36.174", "Si 1.930 1.089 36.908", "Si 3.860 2.219 33.137", "Si -1.914 3.339 33.916", "Si -1.940 3.384 36.279", "Si 0.008 4.296 37.319", "Si -1.912 5.526 33.054", "Si 0.011 6.631 33.856", "Si 0.007 6.502 36.223", "Si 5.784 1.089 36.907", "Si 0.010 2.216 33.129", "Si 1.935 3.340 33.916", "Si 1.955 3.384 36.280", "Si 3.859 4.254 37.403", "Zr 3.859 0.120 38.954", "Zr 1.932 1.125 41.669", "Zr 1.933 4.493 42.953", "Zr 3.859 3.472 40.213", "Si 0.009 5.900 41.656", "Si 1.946 2.018 39.075", "Si 1.939 5.355 40.223", "Si 3.857 2.606 42.876", "Zr 3.863 0.115 44.310", "Si 1.934 2.025 44.356", "Zr 0.009 0.114 38.915", "Zr 5.779 1.125 41.667", "Zr -1.919 4.493 42.953", "Zr 0.009 3.475 40.189", "Si 3.857 5.908 41.653", "Si 5.775 2.020 39.073", "Si -1.918 5.356 40.226", "Si 0.008 2.608 42.870", "Zr 0.013 0.116 44.313", "Si 5.785 2.025 44.355", "Zr 1.933 1.161 46.996", "Zr 1.935 4.498 48.322", "Zr 3.860 3.461 45.634", "Si 0.009 5.932 47.032", "Si 1.936 5.354 45.603", "Si 3.860 2.598 48.273", "Zr 3.861 0.128 49.691", "Zr 1.938 1.181 52.355", "Zr 1.938 4.515 53.685", "Zr 3.862 3.482 50.979", "Si 0.013 5.950 52.400", "Si 1.937 2.021 49.720", "Si 1.935 5.368 50.976", "Si 3.863 2.616 53.641", "Zr 5.784 1.161 46.996", "Zr -1.915 4.499 48.323", "Zr 0.011 3.460 45.634", "Si 3.859 5.932 47.034", "Si -1.914 5.354 45.603", "Si 0.011 2.598 48.273", "Zr 0.011 0.128 49.692", "Zr 5.788 1.181 52.355", "Zr -1.912 4.515 53.685", "Zr 0.012 3.482 50.979", "Si 3.863 5.950 52.400", "Si 5.787 2.021 49.721", "Si -1.914 5.367 50.976", "Si 0.013 2.616 53.641"]}, "notes_on_the_results": {"warnings": ["On some of the other sites r²SCAN's Fermi level reaches a band edge, which limits their shifts.", "In r²SCAN the fit leaves ZrSi under a mean pressure of 3.9 GPa, which can move a misfitting dopant's energy there by tenths of an eV from a relaxed film's."]}, "run_times": ["r²SCAN relaxation in our DFT code, 21 runs (132 atoms): 107 to 231 s each on 16 vCPUs (AMD EPYC).", "search of the dopant's sites with the learned potential PET-MAD (132 atoms): 270 s on 16 vCPUs (Intel Xeon).", "r²SCAN single point in our DFT code, 21 runs (132 atoms): 58 to 317 s each on 16 vCPUs (AMD EPYC).", "HSE06 single point in our DFT code, 10 runs (132 atoms): 158 to 287 s each on 32 vCPUs (AMD EPYC).", "r²SCAN relaxation in our DFT code, 4 runs (528 atoms): 544 to 735 s each on 60 vCPUs (Intel Xeon).", "r²SCAN single point in our DFT code, 4 runs (528 atoms): 423 to 907 s each on 60 vCPUs (Intel Xeon).", "r²SCAN band edges of a bulk crystal in our DFT code, 2 runs (2 atoms): 5 s each on 16 vCPUs (AMD EPYC).", "HSE06 band edges of a bulk crystal in our DFT code (2 atoms): 7 s on 16 vCPUs (AMD EPYC)."]}